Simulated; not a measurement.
{"material": "amorphous SiO₂/largely crystalline HfO₂ with an oxide layer of 75% Eu and 25% Ga", "family": "dipole layers between amorphous silica and largely crystalline hafnia", "design": {"dopant": "Ga", "codopant": "Eu", "share": 75}, "added_cations_1e14_per_cm2": {"Eu": 5.44, "Ga": 1.81}, "method": "Learned potentials made this structure. NEP89 quenched the two films, and PET-MAD relaxed them, and then, with every mass set to 25 u, melted the middle of the stack at 5000 K, held it at 3200 K for 4.5 ps, cooled it to 1400 K in 9 ps and then to 100 K, and relaxed it. r²SCAN in VASP at 420 eV (PAW, Γ point, dipole correction) then relaxed it for up to 12 steps, towards 0.12 eV/Å. Atoms tagged 0 stayed where the potentials put them, and those tagged 2 moved as one body. A threshold shift is the vacuum step of a blank, which is the same stack with a layer of HfO₂, less this stack's. The learned potential is poor for open 4f shells, so it melted Y in place of Eu, and only the DFT relaxation tells the two apart. There Eu is trivalent, with its 4f electrons held in the core, so their levels are left out of the gap. Our DFT code has no PAW file of Eu, Gd or Yb with 4f in the core, so VASP calculated these cells. The undoped ones are our DFT code's.", "check_against_measurements": "This method missed its check: for six elements, differences between mean shifts were 0.32 V off, where 0.25 was allowed and predicting no change gives 0.44. That supports a large change's direction, and not its size. The other quantities are unchecked. No measured shift was compared for Eu. No measured shift was compared for Ga.", "limits": "There is no silicon channel, gate metal or fixed charge, and the layer was put at the interface by hand. The potentials have no explicit long-range electrostatics. PET-MAD's energies favour large dipoles more than r²SCAN's do, so it probably exaggerates differences between layers. The slab's free faces can set its gap. The melt's height is fixed by an assumed volume for each oxide, which the added thickness mostly repeats.", "note": "This is one small glass. Its step scatters from glass to glass by 0.6 to 1.2 V, depending on the layer, so only the mean of many is a prediction. A state's shares are of its weight inside VASP's PAW spheres, and another division would give other shares.", "zero_of_the_shifts": "The blank only adds HfO₂ to HfO₂, which should shift nothing, yet its vacuum step lies 0.26 ± 0.05 V from that of the stack with no layer, for an unknown cause. So the zero of these shifts is unsure by about that much, and those from the blank were mostly more negative than the measured ones.", "threshold_shift_of_all_cells_V": {"mean": -0.338, "standard_error": 0.074, "cells": 128, "mean_from_the_stack_with_no_layer": -0.073}, "r2SCAN": {"vacuum_step_hafnia_less_silica_eV": -1.419, "slab_gap_eV": 4.053, "highest_filled_state_shares": {"Si": 0.01, "O": 0.95, "Hf": 0.0, "Ga": 0.0, "Eu": 0.03}, "lowest_empty_state_shares": {"Si": 0.0, "O": 0.16, "Hf": 0.83, "Ga": 0.01, "Eu": 0.01}, "threshold_shift_V": -0.121, "largest_force_left_eV_per_angstrom": 0.862, "dopants": {"Eu": {"effective_coordination_number": 5.56, "oxygen_bond_angstrom": 2.335, "share_of_its_oxygens_on_Si": 0.48, "share_of_its_oxygens_on_Hf": 0.52}, "Ga": {"effective_coordination_number": 3.61, "oxygen_bond_angstrom": 1.845, "share_of_its_oxygens_on_Si": 0.57, "share_of_its_oxygens_on_Hf": 0.29}}, "Si_O_Si_bridges": 39, "oxygens_on_one_Si": 18, "O_O_bonds": 0}, "structure_from_the_learned_potentials": {"cell_angstrom": [10.5, 10.5, 30.0], "elements": "Si O Si O O O O Si Si Si O Si Si O O O O O Si O O O Si Si O O Si O O Si Si O Si O O O O O Si O O Si O O O O O Si Si O O O O Si Si O O O O O O Si Si O O O O Si O Si O O O Hf Hf O Hf Hf O Hf Hf O O O O O O O O O Hf Hf Hf O O O O O O O Hf Hf Hf Hf O O O O Hf O O O Hf O O Hf O O O O O Hf O O O O O Hf O O O O Hf O Hf Hf Hf Hf O O O O O Hf O Ga O O Eu Eu O O O O Eu O O Eu O Ga O Eu Eu O", "tags": "11111001000011011001110101010110000100111000010100101100000111001011101122211121121121111122211112121112121211111212221211212212111211111211122111111111111111111111", "positions_angstrom": [[7.287, 7.181, 10.092], [0.041, 10.292, 15.084], [0.423, 3.734, 10.687], [3.578, 3.561, 13.089], [7.143, 0.74, 9.816], [4.228, 0.771, 6.292], [3.615, 0.023, 8.647], [10.196, 6.641, 10.391], [8.544, 1.323, 6.408], [1.654, 8.799, 6.912], [7.317, 7.693, 6.39], [6.32, 3.353, 6.444], [9.521, 7.496, 15.784], [7.112, 3.4, 10.215], [10.498, 6.438, 8.834], [7.021, 5.991, 11.17], [8.847, 7.51, 10.495], [3.289, 8.769, 6.743], [4.272, 9.977, 7.262], [6.414, 8.488, 10.4], [0.252, 1.08, 17.559], [9.188, 6.378, 18.742], [1.027, 1.058, 6.124], [6.289, 2.183, 9.501], [3.034, 5.487, 8.309], [4.991, 1.725, 10.31], [7.544, 6.204, 7.032], [0.809, 7.507, 11.176], [8.376, 9.32, 8.272], [5.056, 3.82, 13.724], [6.3, 4.586, 10.962], [3.107, 3.1, 7.418], [0.102, 6.146, 7.254], [7.594, 2.522, 5.86], [7.888, 10.376, 5.992], [0.294, 0.346, 12.541], [9.104, 5.886, 6.725], [1.35, 9.315, 8.454], [2.481, 4.563, 12.439], [9.641, 10.382, 10.286], [10.065, 5.092, 10.904], [2.081, 4.222, 7.954], [1.308, 1.248, 7.729], [0.946, 4.78, 6.946], [2.177, 1.953, 5.345], [1.291, 3.536, 12.05], [8.712, 1.345, 8.053], [5.813, 0.848, 14.16], [7.343, 9.203, 6.992], [6.665, 4.953, 6.452], [6.001, 4.079, 12.458], [1.139, 9.95, 5.865], [5.765, 0.292, 15.677], [3.718, 5.762, 9.762], [8.544, 0.18, 9.176], [5.803, 9.532, 7.384], [6.145, 2.661, 7.923], [0.892, 7.412, 6.604], [7.179, 6.339, 8.611], [8.873, 6.079, 16.159], [1.29, 3.726, 9.306], [0.166, 0.893, 11.039], [2.012, 0.276, 8.84], [4.918, 3.121, 5.607], [2.819, 5.25, 11.006], [10.025, 1.533, 5.763], [1.631, 0.764, 10.311], [0.161, 1.174, 15.865], [5.064, 4.908, 9.944], [3.613, 2.255, 6.118], [3.757, 7.371, 9.909], [9.347, 2.109, 15.758], [2.056, 9.657, 22.806], [9.062, 7.985, 23.936], [0.323, 5.549, 22.328], [9.047, 9.716, 19.098], [9.053, 2.661, 21.716], [7.478, 5.937, 17.613], [9.072, 4.559, 22.833], [0.59, 5.728, 18.395], [5.659, 7.6, 20.048], [7.313, 6.74, 24.064], [7.108, 7.858, 18.476], [5.613, 10.217, 18.849], [5.56, 1.593, 23.51], [2.17, 7.06, 18.492], [7.237, 6.265, 20.446], [10.273, 7.532, 14.301], [5.286, 2.652, 19.538], [1.996, 1.664, 19.723], [3.803, 0.258, 23.343], [7.304, 0.257, 23.354], [5.56, 7.994, 23.929], [3.913, 8.841, 20.31], [3.769, 3.674, 21.256], [2.048, 9.685, 18.708], [0.014, 3.916, 17.732], [3.815, 9.18, 24.646], [9.137, 1.834, 19.685], [9.063, 1.589, 23.526], [0.3, 0.246, 19.538], [8.924, 2.619, 17.673], [3.745, 0.307, 19.442], [3.823, 5.552, 22.326], [0.581, 6.175, 20.374], [2.062, 1.593, 23.508], [4.134, 3.976, 17.2], [2.051, 7.086, 22.129], [4.453, 5.974, 16.423], [3.903, 1.074, 21.441], [7.216, 1.143, 21.464], [2.237, 4.413, 18.928], [2.01, 2.614, 21.671], [5.573, 4.566, 22.823], [0.242, 7.702, 16.887], [0.302, 0.255, 23.353], [5.553, 7.085, 22.124], [3.812, 6.738, 24.067], [2.444, 6.418, 16.029], [0.308, 9.175, 24.654], [2.1, 5.818, 13.331], [7.417, 0.255, 19.602], [7.302, 9.178, 24.655], [3.926, 6.18, 20.423], [2.072, 4.563, 22.825], [0.313, 6.734, 24.073], [7.336, 3.64, 21.301], [7.328, 5.55, 22.326], [0.299, 3.593, 21.313], [5.364, 5.899, 18.41], [4.493, 0.498, 13.29], [5.562, 9.658, 22.794], [4.187, 4.439, 19.246], [0.328, 8.856, 20.476], [2.278, 8.401, 16.94], [8.827, 7.849, 20.126], [5.587, 2.678, 21.696], [2.059, 7.989, 23.935], [1.625, 1.755, 15.437], [8.369, 8.664, 15.59], [0.289, 1.014, 21.498], [9.065, 7.082, 22.128], [9.056, 9.653, 22.809], [2.095, 7.908, 20.272], [7.477, 1.152, 17.76], [1.584, 7.061, 14.468], [7.078, 0.228, 13.32], [10.046, 2.361, 10.74], [6.311, 8.925, 16.721], [5.608, 2.148, 17.117], [5.676, 2.498, 14.524], [2.305, 8.776, 14.868], [3.691, 1.21, 17.643], [3.13, 9.444, 11.824], [2.286, 0.114, 13.698], [4.233, 8.136, 16.98], [6.296, 6.761, 16.17], [2.059, 2.673, 17.551], [4.919, 5.013, 14.761], [2.469, 8.066, 10.943], [7.172, 8.936, 20.71], [9.077, 9.668, 13.709], [5.25, 10.234, 11.184], [7.379, 3.888, 17.54]]}, "structure_after_r2SCAN": {"cell_angstrom": [10.5, 10.5, 30.0], "elements": "Si O Si O O O O Si Si Si O Si Si O O O O O Si O O O Si Si O O Si O O Si Si O Si O O O O O Si O O Si O O O O O Si Si O O O O Si Si O O O O O O Si Si O O O O Si O Si O O O Hf Hf O Hf Hf O Hf Hf O O O O O O O O O Hf Hf Hf O O O O O O O Hf Hf Hf Hf O O O O Hf O O O Hf O O Hf O O O O O Hf O O O O O Hf O O O O Hf O Hf Hf Hf Hf O O O O O Hf O Ga O O Eu Eu O O O O Eu O O Eu O Ga O Eu Eu O", "tags": "11111001000011011001110101010110000100111000010100101100000111001011101122211121121121111122211112121112121211111212221211212212111211111211122111111111111111111111", "positions_angstrom": [[7.274, 7.17, 10.075], [0.214, 10.293, 15.044], [0.444, 3.785, 10.73], [3.529, 3.627, 13.325], [7.128, 0.727, 9.79], [4.228, 0.771, 6.292], [3.615, 0.023, 8.647], [10.154, 6.642, 10.38], [8.544, 1.323, 6.408], [1.654, 8.799, 6.912], [7.317, 7.693, 6.39], [6.32, 3.353, 6.444], [9.834, 7.464, 15.783], [7.187, 3.367, 10.2], [10.498, 6.438, 8.834], [7.01, 5.988, 11.172], [8.817, 7.525, 10.493], [3.289, 8.769, 6.743], [4.272, 9.977, 7.262], [6.379, 8.464, 10.324], [0.499, 1.015, 17.56], [9.535, 6.379, 18.78], [1.027, 1.058, 6.124], [6.304, 2.184, 9.487], [3.034, 5.487, 8.309], [4.964, 1.782, 10.244], [7.544, 6.204, 7.032], [0.737, 7.489, 11.206], [8.376, 9.32, 8.272], [5.12, 3.826, 13.713], [6.337, 4.568, 10.873], [3.107, 3.1, 7.418], [0.102, 6.146, 7.254], [7.594, 2.522, 5.86], [7.888, 10.376, 5.992], [0.401, 0.353, 12.523], [9.104, 5.886, 6.725], [1.35, 9.315, 8.454], [2.601, 4.619, 12.427], [9.648, 10.425, 10.295], [10.003, 5.097, 10.883], [2.081, 4.222, 7.954], [1.308, 1.248, 7.729], [0.946, 4.78, 6.946], [2.177, 1.953, 5.345], [1.259, 3.744, 12.166], [8.712, 1.345, 8.053], [6.016, 0.854, 14.067], [7.343, 9.203, 6.992], [6.665, 4.953, 6.452], [5.846, 4.053, 12.309], [1.139, 9.95, 5.865], [5.99, 0.293, 15.591], [3.81, 5.683, 9.718], [8.544, 0.18, 9.176], [5.803, 9.532, 7.384], [6.145, 2.661, 7.923], [0.892, 7.412, 6.604], [7.179, 6.339, 8.611], [9.216, 6.048, 16.228], [1.279, 3.747, 9.322], [0.22, 0.904, 11.036], [2.012, 0.276, 8.84], [4.918, 3.121, 5.607], [3.05, 4.892, 10.899], [10.025, 1.533, 5.763], [1.684, 0.785, 10.312], [0.352, 1.148, 15.868], [5.217, 4.923, 9.74], [3.613, 2.255, 6.118], [3.754, 7.262, 10.087], [9.582, 2.136, 15.816], [2.38, 9.589, 22.772], [9.386, 7.917, 23.902], [0.647, 5.481, 22.294], [9.354, 9.681, 19.131], [9.381, 2.598, 21.708], [7.812, 5.913, 17.652], [9.395, 4.491, 22.799], [0.901, 5.681, 18.412], [5.971, 7.536, 20.048], [7.637, 6.672, 24.03], [7.435, 7.819, 18.505], [5.925, 10.226, 18.827], [5.884, 1.525, 23.476], [2.461, 7.002, 18.462], [7.548, 6.203, 20.416], [10.581, 7.427, 14.301], [5.596, 2.619, 19.533], [2.31, 1.597, 19.722], [4.127, 0.19, 23.309], [7.628, 0.189, 23.321], [5.883, 7.926, 23.896], [4.228, 8.78, 20.254], [4.092, 3.62, 21.239], [2.358, 9.639, 18.686], [0.301, 3.896, 17.76], [4.138, 9.112, 24.612], [9.444, 1.78, 19.704], [9.387, 1.521, 23.492], [0.612, 0.187, 19.523], [9.221, 2.602, 17.731], [4.05, 0.256, 19.423], [4.147, 5.484, 22.292], [0.944, 6.094, 20.373], [2.386, 1.525, 23.474], [4.456, 3.986, 17.198], [2.375, 7.018, 22.095], [4.77, 5.964, 16.426], [4.225, 1.012, 21.419], [7.534, 1.09, 21.456], [2.563, 4.401, 18.943], [2.335, 2.552, 21.649], [5.897, 4.498, 22.789], [0.554, 7.735, 16.869], [0.626, 0.187, 23.319], [5.877, 7.018, 22.09], [4.136, 6.67, 24.033], [2.732, 6.332, 15.984], [0.632, 9.107, 24.621], [2.539, 6.216, 12.953], [7.726, 0.213, 19.606], [7.626, 9.11, 24.621], [4.242, 6.132, 20.401], [2.396, 4.495, 22.791], [0.637, 6.666, 24.039], [7.658, 3.574, 21.299], [7.652, 5.482, 22.292], [0.622, 3.521, 21.308], [5.674, 5.885, 18.422], [4.703, 0.469, 13.199], [5.885, 9.59, 22.76], [4.506, 4.402, 19.235], [0.662, 8.79, 20.44], [2.553, 8.369, 16.952], [9.124, 7.838, 20.127], [5.91, 2.623, 21.68], [2.382, 7.921, 23.901], [1.809, 1.751, 15.43], [8.651, 8.59, 15.562], [0.607, 0.946, 21.478], [9.389, 7.014, 22.094], [9.38, 9.585, 22.775], [2.418, 7.838, 20.248], [7.824, 1.091, 17.766], [1.9, 7.048, 14.482], [7.348, 0.279, 13.32], [10.124, 2.384, 10.814], [6.618, 8.915, 16.71], [5.928, 2.112, 17.084], [5.808, 2.504, 14.435], [2.546, 8.789, 14.941], [3.981, 1.145, 17.636], [3.104, 9.317, 11.941], [2.43, 0.159, 13.728], [4.513, 8.063, 16.946], [6.627, 6.678, 16.189], [2.351, 2.644, 17.515], [5.161, 5.06, 14.719], [2.522, 7.737, 11.347], [7.46, 8.899, 20.702], [9.244, 9.59, 13.587], [5.093, 10.19, 11.014], [7.704, 3.881, 17.607]]}, "run_times": ["melt and quench of 2 cells with the learned potential PET-MAD, 64 runs (164 atoms): 2,820 to 4,438 s each on 4 vCPUs (AMD EPYC, Intel Xeon).", "r²SCAN relaxation in VASP, 128 runs (164 atoms): 998 to 4,667 s each on 16 vCPUs (AMD EPYC, Intel Xeon).", "HSE06 single point in VASP, 4 runs (164 atoms): 1,735 to 1,908 s each on 16 vCPUs (AMD EPYC, Intel Xeon)."]}